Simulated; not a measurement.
{"formula": "Cd4ZnF10", "space_group": "R-3m", "property": "relaxed structure and formation energy", "method": {"name": "r²SCAN", "program": "dft", "known_error": "On oxides and halides in our tests, it missed measured formation enthalpies by 0.07 eV per atom and volumes by 1% on average. Its competing phases and elements may have used any of our builds. Put on one zero, their energies agreed within 0.13 meV per atom in nine of ten, but about one magnetic run in fifty ended in another state."}, "notes": ["A learned potential took the relaxation's first steps, and DFT finished it. No distortion of lower symmetry was looked for, except any that an order of spins or orbitals brings, so the crystal may be unstable against one.", "The hull is built from a list of measured and predicted phases of these elements, in the same method. Most of those were relaxed by a learned potential and then loosely by DFT, which in a few left the potential's cell as it was.", "A label such as Cd1 counts that element's sites, in the structure's order.", "The formation energy is relative to hcp Cd, hcp Zn and F₂ molecules.", "Our list of phases has no other structure of this formula, so none was compared.", "The gap of a halide in r²SCAN is typically 25 to 35% too narrow, by our tests."], "structure": {"cell": {"a": 3.784, "c": 45.398}, "sites": [["Cd", "6c", 0, 0, 0.2012], ["Cd", "6c", 0, 0, 0.3963], ["Zn", "3a", 0, 0, 0], ["F", "6c", 0, 0, 0.0449], ["F", "6c", 0, 0, 0.1495], ["F", "6c", 0, 0, 0.253], ["F", "6c", 0, 0, 0.3465], ["F", "6c", 0, 0, 0.448]], "relaxed_in": "r²SCAN", "before_relaxation": {"source": "a calculated one from the Alexandria database", "space_group": "R-3m", "cell": {"a": 3.855, "c": 46.242}, "sites": [["Cd", "6c", 0, 0, 0.2013], ["Cd", "6c", 0, 0, 0.3963], ["Zn", "3a", 0, 0, 0], ["F", "6c", 0, 0, 0.0449], ["F", "6c", 0, 0, 0.1495], ["F", "6c", 0, 0, 0.253], ["F", "6c", 0, 0, 0.3466], ["F", "6c", 0, 0, 0.448]]}}, "values": {"formation_energy_eV_per_atom": -2.479, "energy_above_hull_meV_per_atom": 36, "cohesive_energy_eV_per_atom": 3.45, "band_gap_eV": 3.46, "gap_is_direct": false, "least_direct_gap_eV": 4.11, "density_g_per_cm3": 6.24, "volume_Å3_per_atom": 12.51, "magnetic_order": "none", "dimensions_of_bonding": 3, "is_polar": false, "nearest_neighbours_Å": {"Zn–F": 2.04, "Cd–F": 2.26}, "neighbours": {"Cd1 and Cd2": "8 F at 2.26 to 2.35 Å [CdF₈ cube]", "Zn": "8 F (2 at 2.04 and 6 at 2.27 Å) [ZnF₈ cube]", "F1": "1 Zn at 2.04 Å and 3 Cd at 2.33 Å", "F2, F3 and F5": "4 Cd at 2.32 to 2.35 Å", "F4": "1 Cd at 2.26 Å and 3 Zn at 2.27 Å"}, "shortest_distances_of_other_pairs_Å": {"Cd–Zn": 3.6, "Cd–Cd": 3.78, "Zn–Zn": 3.78}, "lowest_mixture_of_other_formulas": [{"formula": "CdF2", "space_group": "Fm-3m", "share_of_atoms": 0.8, "formation_energy_eV_per_atom": -2.495, "structure_is_from": "the Materials Project"}, {"formula": "ZnF2", "space_group": "P4_2/mnm", "share_of_atoms": 0.2, "formation_energy_eV_per_atom": -2.591, "structure_is_from": "the Materials Project"}], "energy_above_that_mixture_meV_per_atom": 36}, "notes_on_the_results": {"notes": ["Through its 8 F, Cd1 shares edges with 12 Cd. Through its 8 F, Cd2 shares edges with 9 Cd and 3 Zn. Through its 8 F, Zn shares edges with 6 Cd and 6 Zn.", "No moments survive from a start with parallel spins.", "The band gap is indirect, from the zone-boundary point k = (0, 0.5, 1) to Γ. The least direct gap lies at Γ. Here k is in the reciprocal axes of the conventional cell."]}, "run_times": {"relaxation_and_ground_state": ["The learned potential PET-MAD, first guess at the structure, which DFT may not use (15 atoms): 7 s on 4 vCPUs (AMD EPYC).", "r²SCAN single point, 2 runs (15 atoms): 14 s (64 k-points, spin-polarised) and 21 s (200 k-points) on 4 vCPUs (Intel Xeon).", "r²SCAN relaxation (15 atoms, 64 k-points, 4 steps): 19 s on 4 vCPUs (Intel Xeon).", "r²SCAN single point with band energies, 2 runs (15 atoms, 64 k-points): 20 s (bands at 28 k-points) and 25 s (bands at 51 k-points) on 4 vCPUs (Intel Xeon).", "Together these used 7.1 vCPU-minutes."]}}